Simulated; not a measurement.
{"formula": "SbSF", "space_group": "Pnma", "property": "relaxed structure and formation energy", "method": {"name": "r²SCAN+rVV10", "program": "our DFT code", "known_error": "On crystals of molecules or chains in our tests, it missed measured formation enthalpies by 0.07 eV per atom and volumes by 3% on average; but in 131 F-rich crystals, r²SCAN+rVV10, mostly without a U, made every volume smaller than the measured one, by 6% on average. Its competing phases and elements may have used any of our builds. Put on one zero, their energies agreed within 0.13 meV per atom in nine of ten, but about one magnetic run in fifty ended in another state."}, "notes": ["The values with spin–orbit coupling rest on a further run, with no atom moved. All the others leave it out. In our tests on six compounds, our DFT code and VASP differed by 0.01 eV per atom on average in the coupling's effect on the formation energy.", "The hull is built from a list of measured and predicted phases of these elements, in the same method. Most of those were relaxed by a learned potential and then loosely by DFT, which in a few left the potential's cell as it was.", "The formation energy is relative to rhombohedral Sb, orthorhombic S₈ and F₂ molecules.", "Our list of phases has no other structure of this formula, so none was compared.", "The gap in r²SCAN+rVV10 is typically 20 to 30% too narrow, by our tests."], "values": {"formation_energy_eV_per_atom": -1.215, "energy_above_hull_meV_per_atom": 78, "cohesive_energy_eV_per_atom": 3.47, "band_gap_eV": 1.6, "gap_is_direct": false, "least_direct_gap_eV": 1.72, "density_g_per_cm3": 4.99, "volume_Å3_per_atom": 19.18, "magnetic_order": "none", "formation_energy_with_spin_orbit_eV_per_atom": -1.204, "band_gap_with_spin_orbit_eV": 1.54, "least_direct_gap_with_spin_orbit_eV": 1.67, "dimensions_of_bonding": 1, "is_polar": false, "nearest_neighbours_Å": {"Sb–F": 2.29, "Sb–S": 2.5}, "neighbours": {"Sb": "2 F at 2.29 Å and 3 S (1 at 2.50 and 2 at 2.66 Å)", "S": "3 Sb (1 at 2.50 and 2 at 2.66 Å)", "F": "2 Sb at 2.29 Å (108° apart)"}, "shortest_distances_of_other_pairs_Å": {"Sb–Sb": 3.72}, "lowest_mixture_of_other_formulas": [{"formula": "Sb2S3", "space_group": "Pnma", "share_of_atoms": 0.556, "formation_energy_eV_per_atom": -0.319, "structure_is_from": "the Materials Project"}, {"formula": "SbF3", "space_group": "Ama2", "share_of_atoms": 0.444, "formation_energy_eV_per_atom": -2.51, "structure_is_from": "the Materials Project"}], "energy_above_that_mixture_meV_per_atom": 78}, "structure": {"cell": {"a": 5.779, "b": 3.716, "c": 10.72}, "sites": [["Sb", "4c", 0.148, 0.25, 0.132], ["S", "4c", 0.2527, 0.25, 0.4627], ["F", "4c", 0.008, 0.25, 0.7752]], "relaxed_in": "r²SCAN+rVV10", "before_relaxation": {"source": "a calculated one from the Open Quantum Materials Database", "space_group": "Pnma", "cell": {"a": 6.199, "b": 3.692, "c": 10.202}, "sites": [["Sb", "4c", 0.1198, 0.25, 0.1439], ["S", "4c", 0.2613, 0.25, 0.4715], ["F", "4c", 0.0418, 0.25, 0.7586]]}}, "notes_on_the_results": {"notes": ["DFT reaches this structure both by itself and after a learned potential has taken the relaxation's first steps. No distortion of lower symmetry was looked for, except any that an order of spins or orbitals brings, so the crystal may be unstable against one.", "Through its 3 S and 2 F, Sb shares edges with 4 Sb.", "The strongest bonds, judged by their lengths, form chains, and the shortest contact between those is F–F at 2.94 Å.", "No moments survive from a start with parallel spins.", "The band gap is indirect, from a point near k = (0, 0.21, 0) to Γ. The least direct gap lies at Γ. Here k is in the reciprocal axes of the conventional cell."]}, "run_times": {"relaxation_and_ground_state": ["The learned potential PET-MAD, first guess at the structure, which DFT may not use (12 atoms): 15 s on 4 vCPUs (AMD EPYC).", "Our DFT code, r²SCAN+rVV10 single point, 3 runs (12 atoms): from 6 s (24 k-points) to 15 s (40 k-points, spin-polarised) on 4 vCPUs (AMD EPYC), summing to 36 s.", "Our DFT code, r²SCAN+rVV10 relaxation, 3 runs (12 atoms): from 13 s (24 k-points, 8 steps) to 25 s (40 k-points, 10 steps) on 4 vCPUs (AMD EPYC), summing to 53 s.", "Our DFT code, r²SCAN+rVV10 relaxation (12 atoms, 180 k-points, 2 steps): 7 s on 16 vCPUs (AMD EPYC).", "Our DFT code, r²SCAN+rVV10 single point with band energies (12 atoms, 48 k-points, bands at 85 k-points): 6 s on 16 vCPUs (AMD EPYC).", "Our DFT code, r²SCAN+rVV10 single point with band energies (12 atoms, 48 k-points, bands at 11 k-points): 7 s on 4 vCPUs (AMD EPYC).", "Our DFT code, r²SCAN+rVV10+SOC single point with band energies (12 atoms, 24 k-points, bands at 14 k-points): 7 s on 16 vCPUs (AMD EPYC).", "Together these used 13 vCPU-minutes."]}}